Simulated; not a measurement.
{"formula": "Cs3BiU2S9", "space_group": "P-3m1", "property": "orbital make-up of the electronic states", "method": {"name": "r²SCAN+rVV10, with Löwdin's projections of the states", "program": "our DFT code", "known_error": "In our tests on 61 crystals, our DFT code and VASP agreed within 0.05 eV on a centre and 1 point on a share nine times in ten, but another choice of orbitals often changes a share by 10 to 60% of itself, and typically moves a centre by 0.1 eV, or by 0.3 for an early metal's d and 0.7 for a metal's p."}, "notes": ["Our DFT code projects the states on free atoms' orbitals, made orthogonal by Löwdin's method, and our own script averages over energy, so counts and shares are approximate.", "A shell's centre is the mean energy of the middle 80% of its filled states, over all its element's atoms, and its marks are the means around their 10% and 90% points. Its count includes its share of the bonds, so a formally empty shell has one too.", "Energies are from the valence-band top, and states are counted down to −12 eV, or −17 for Cs 5p, Bi 6s, Bi 6p, U 6d and S 3p. A shell may have gaps between its marks, so its centre is a mean and needn't be a level. Weight in a distant band can pull a mark far out, and the centre too.", "In reality the 5f states of U are much changed by spin–orbit coupling and by correlation, which are left out, so their figures are only a rough guide.", "The shares of the highest filled and the lowest empty state are means over any states that are degenerate with them. Those within 0.3 eV can differ, since a flatter band nearby can outweigh that state.", "The rest of the states lies in shells that aren't named, such as most elements' outer s, or in no orbital, as between the atoms. Most metals' empty p shells aren't projected on, so their neighbours' counts and shares take in part of that weight.", "The empty d shell of Cs isn't projected on, so the other atoms' shares take in part of that weight.", "The d shell of U is wide enough to take in part of the neighbours' states, so its weight in the filled states can be too high.", "These states are calculated without spin–orbit coupling, which would split Bi 6p and Cs 5p.", "The remaining notes are on the crystal's structure and ground state.", "The ground state's two gaps alone don't show whether spin–orbit coupling has inverted the bands.", "Without spin–orbit coupling, the gap in r²SCAN+rVV10 of a compound of Pb, Bi or Po can be far wider than the real one, as it is in PbTe and Bi₂Te₃.", "With spin–orbit coupling a gap in r²SCAN+rVV10 is usually too narrow, unless the bands are inverted, so it needn't be nearer the real one than the gap without."], "structure": {"cell": {"a": 7.39, "c": 9.107}, "sites": [["Cs", "1a", 0, 0, 0], ["Cs", "2d", "1/3", "2/3", 0.3374], ["Bi", "1b", 0, 0, 0.5], ["U", "2d", "1/3", "2/3", 0.8349], ["S", "3e", 0.5, 0, 0], ["S", "6i", 0.1732, 0.8268, 0.6807]], "relaxed_in": "r²SCAN+rVV10", "starting_structure": "a calculated one from the Alexandria database"}, "values": {"filled_shells": {"Cs 5p": {"electrons_per_atom": 6.0, "centre_eV": -7.31, "lower_mark_eV": -7.4, "upper_mark_eV": -6.9}, "Bi 6s": {"electrons_per_atom": 1.9, "centre_eV": -10.35, "lower_mark_eV": -13.3, "upper_mark_eV": -3.4}, "Bi 6p": {"electrons_per_atom": 2.1, "centre_eV": null, "lower_mark_eV": null, "upper_mark_eV": -2.6}, "U 6d": {"electrons_per_atom": 3.0, "centre_eV": null, "lower_mark_eV": null, "upper_mark_eV": -2.1}, "U 5f": {"electrons_per_atom": 2.8, "centre_eV": -1.52, "lower_mark_eV": -2.6, "upper_mark_eV": -0.8}, "S 3p": {"electrons_per_atom": 4.5, "centre_eV": -1.91, "lower_mark_eV": -3.7, "upper_mark_eV": -0.6}}, "shares_within_0.3_eV_of_the_valence_band_top_percent": {"S 3p": 95, "U 5f": 4, "the rest": 1}, "shares_within_0.3_eV_of_the_conduction_band_bottom_percent": {"U 5f": 90, "S 3p": 6, "U 6d": 2, "Bi 6p": 1, "the rest": 2}, "shares_of_the_highest_filled_state_percent": {"S 3p": 99}, "shares_of_the_lowest_empty_state_percent": {"U 5f": 99, "the rest": 1}}, "ground_state": {"method": "r²SCAN+rVV10", "program": "our DFT code", "energy_above_hull_meV_per_atom": 38, "magnetic_order": "none"}, "notes_on_the_results": {"notes": ["Part of Bi 6p lies far down, among the s bands, which pull its lower mark down to −11.8 eV, and can pull its centre too, which comes out at −4.95 eV, so neither is given as a value.", "Part of U 6d lies far down, among the s bands, which pull its lower mark down to −12.1 eV, and can pull its centre too, which comes out at −4.65 eV, so neither is given as a value.", "The highest energy at which Cs 5p holds most of the states is −7.10 eV, and the next band begins 2.75 eV above that."]}, "run_times": {"this_property": ["Our DFT code, r²SCAN+rVV10 single point with density of states (15 atoms, 100 k-points, 486-point k-mesh for the density of states): 25 s on 16 vCPUs (Intel Xeon)."]}}